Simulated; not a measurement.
{"formula": "SrAl2S4", "space_group": "Fddd", "property": "point defect", "of": {"defect": "Sr vacancy", "site": ["Sr", "8b", 0.125, 0.125, 0.625]}, "method": {"name": "HSE06 supercell at one k-point, with the atoms held where r²SCAN left them after a search in PBEsol, and corrected for its size", "program": "VASP 6.6.1, with our DFT code for the band gap and the permittivities, and pydefect 0.10.1 for the correction", "known_error": "This sort of defect wasn't checked systematically, but donors' levels deeper than 0.1 eV were 0.3 eV from measured ones on average, and anion vacancies' 0.5 eV; it binds localised holes less deeply than our study in r²SCAN, by up to 2 eV in the widest gaps."}, "notes": ["VASP then ran HSE06 on six of the defect's structures and on the perfect cell, with the atoms held. Those are the states that were stable in r²SCAN or might become so, and the hybrid hasn't tested any other charge. The valence-band top is the perfect cell's highest level, moved by r²SCAN's step from its k-point to the true top, and the gap of 4.8 eV is HSE06's by our DFT code.", "Only the nearest neighbours are listed, so longer bonds may be left out.", "The remaining notes are on the crystal's structure and ground state.", "The gap in r²SCAN is typically 20 to 30% too narrow, by our tests."], "caution": "Some of these results are doubtful; see the notes after them.", "structure": {"origin_choice": 2, "cell": {"a": 12.174, "b": 20.55, "c": 21.04}, "sites": [["Sr", "8a", 0.125, 0.125, 0.125], ["Sr", "8b", 0.125, 0.125, 0.625], ["Sr", "16g", 0.125, 0.125, 0.3736], ["Al", "32h", 0.084, 0.303, 0.2499], ["Al", "32h", 0.1219, 0.2627, 0.7504], ["S", "32h", 0.0007, 0, 0.9189], ["S", "32h", 0.0009, 0.2503, 0.6693], ["S", "32h", 0.0097, 0.3459, 0.4992], ["S", "32h", 0.014, 0.0747, 0.7507]], "relaxed_in": "r²SCAN", "starting_structure": "a calculated one from the Materials Project"}, "values": {"host_band_gap_eV": 4.81, "stable_charges": null, "transition_levels": [{"charges": "+2/0", "above_valence_band_eV": null, "below_conduction_band_eV": null}, {"charges": "0/-2", "above_valence_band_eV": 1.25, "below_conduction_band_eV": 3.56}]}, "ground_state": {"method": "r²SCAN", "program": "our DFT code", "energy_above_hull_meV_per_atom": 0, "magnetic_order": "none"}, "notes_on_the_results": {"notes": ["Charges from +4 to −2 were calculated, in a supercell of 56 atoms whose images lie 11.9 Å apart. There, at one mean-value k-point, away from Γ, VASP relaxed 52 defect structures with PBEsol, and then, with r²SCAN, the best at each charge that the defect held. A relaxation stops, often at its first step in the second functional, once it is predicted to gain under 4 meV more in the first or 8 meV in the second, and that gain is counted. One that runs out of steps may have up to 50 meV left. The size correction (after Kumagai and Oba) uses a static permittivity of 7.4 to 8.2 by axis. Of three sites it is on the one that is lowest at a charge of −2, by 0.00 and 0.02 eV in PBEsol. Its other charges were started only there, and on another site its levels may differ.", "As the Fermi level rises through the gap, the defect's charge seems to go from +2 to 0, then −2. (+2/0) isn't settled: at a charge of +1, its electron might trap itself in so polar a crystal, and no distortion that would trap it was calculated. Whatever that state's energy, the charges +2 and 0 cross 0.69 eV above the valence-band top and 4.12 eV below the conduction-band bottom. The charge of 0 may not be stable at all, since the state at a charge of +1 may lie lower. (0/−2) lies 1.25 eV above the valence-band top and 3.56 eV below the conduction-band bottom. It takes more than one electron at once (negative U), and there the charge −1 lies 0.38 eV higher.", "Counting from the valence-band top, the study from r²SCAN's energies, in the same gap, has (+2/0) unsettled at 0.69 eV; (0/−1) unsettled at 0.98 eV; (−1/−2) at 1.39 eV. That study's energy at a charge of −1 isn't plain r²SCAN's, whose self-interaction tends to spread a carrier. The trapped hole's energy is taken from its orbital, as calculated in the same structure without that carrier.", "At a charge of −2, its 8 nearest S (at first 3.14 Å away) move about 0.05 Å outwards. At a charge of 0, one S atom nearby moves 1.6 Å, and then has 1 S at 2.14 Å and 2 Al at 2.42 to 2.50 Å. At a charge of +2, one S atom nearby moves 3.4 Å, into the empty site, and then has 2 S at 2.14 Å.", "With self-interaction taken out, the study in r²SCAN traps a hole 1.39 eV from the valence-band top, at a charge of −1. Methods can differ by half an eV or more on such a carrier, even on one structure.", "At a charge of +3, +2, +1, 0 and −1 at least one starting structure didn't settle, or rearranged the whole cell, and is left out. At a charge of 0 or above, the vacancy's holes can bond the anions around it in many ways. So further starting structures brought those anions together, or moved one towards the empty site. The most promising new structures, if any, were also relaxed in r²SCAN, and count where it finds them clearly lower. A still lower one isn't ruled out.", "HSE06 often makes so wide a gap too narrow, by a few tenths of an eV or, in the widest, by over 2 eV, so levels may lie further from one edge or both than is given, and one just inside the true gap may be missed."]}, "run_times": {"this_property": ["Our DFT code, r²SCAN single point (56 atoms, 2×2×2 k-mesh): 31 s on 4 vCPUs (AMD EPYC).", "Our DFT code, HSE06 single point with band energies (56 atoms, 4 k-points, bands at 1 k-point): 3.6 min on 32 vCPUs (AMD EPYC).", "Our DFT code, r²SCAN single point with band energies (56 atoms, 3×3×3 k-mesh, bands at 4 k-points): 23 s on 16 vCPUs (AMD EPYC).", "Our DFT code, r²SCAN DFPT Γ-point phonons, permittivity and Born charges with their ground state (56 atoms, 2×2×2 k-mesh, further k-points of its own for the field's response): 3.5 min on 16 vCPUs (AMD EPYC).", "pydefect, finite-size charge corrections, 59 runs: 2 to 3 s each on 4 vCPUs, summing to 2.1 min.", "Its runs, timed or not, include those on the perfect crystal, and the semilocal search for the defect's structures."]}}